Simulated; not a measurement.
{"formula": "BiAlO3", "space_group": "R3c", "property": "point defect", "of": {"defect": "interstitial H"}, "method": {"name": "r²SCAN supercell at one k-point, searched from several starting structures in PBEsol, corrected for its size, and set against HSE06's band edges", "program": "VASP 6.6.1, with our DFT code for the band edges and the permittivity, and pydefect 0.10.1 for the correction", "known_error": "Hydrogen's levels were 0.07 eV from measured ones on average in eight semiconductors, though in wide gaps it came out deep where a shallow state is also seen; formation energies were 0.5 eV off for Schottky and Frenkel pairs, nearly all in halides, and a like calculation of neutral oxygen vacancies was 0.8 eV off."}, "notes": ["Charges from +1 to −1 were calculated, in a supercell of 80 atoms whose images lie 10.7 Å apart. There, at one mean-value k-point, away from Γ, VASP relaxed ten defect structures with PBEsol, and then, with r²SCAN, the best at each charge that the defect held. A relaxation stops, often at its first step in the second functional, once it is predicted to gain under 4 meV more in the first or 8 meV in the second, and that gain is counted. One that runs out of steps may have up to 50 meV left. The size correction (after Kumagai and Oba) uses a static permittivity of 30 to 56 by axis.", "Only its likeliest places were calculated, so a lower one may have been missed. Only the nearest neighbours are listed, so longer bonds may be left out. In such a compound of Bi, HSE06's gap may be too wide as well as too narrow, and the levels' depths err with it. The edges' error also passes into the formation energies of charged states, and of those with a shallow or localised carrier.", "The remaining notes are on the crystal's structure and ground state.", "The measured crystal that matches it was made under high pressure, and may be only metastable at normal pressure.", "A real form can lie above another if it is made at high pressure or temperature. DFT can also misrank two forms, as r²SCAN puts rutile above anatase, and hcp Co above bcc.", "With spin–orbit coupling a gap in r²SCAN is usually too narrow, so it needn't be nearer the real one than the gap without."], "caution": "The crystal's structure or ground state is in some doubt; see the notes after the results.", "values": {"host_band_gap_eV": 4.14, "stable_charges": [1, -1], "transition_levels": [{"charges": "+1/-1", "above_valence_band_eV": 3.83, "below_conduction_band_eV": 0.31}], "formation_energy_with_fermi_level_at_valence_band_top_eV": {"+1": -1.1, "-1": 6.55}, "formation_energy_with_fermi_level_in_mid_gap_eV": 0.97, "growth_for_these_energies": {"favours_the_defect": "most", "chemical_potentials_from_elements_at_0_K_eV": {"H": -0.71}, "in_equilibrium_with": ["H₂ gas at 1000 K and 1 bar"]}}, "structure": {"cell": {"a": 5.373, "c": 13.358}, "sites": [["Bi", "6a", 0, 0, 0], ["Al", "6a", 0, 0, 0.2241], ["O", "18b", 0.1352, 0.3445, 0.295]], "relaxed_in": "r²SCAN", "starting_structure": "a measured one from the Crystallography Open Database"}, "ground_state": {"method": "r²SCAN", "program": "our DFT code", "energy_above_hull_meV_per_atom": 53, "magnetic_order": "none"}, "notes_on_the_results": {"notes": ["Aligned by the mean electrostatic potential, HSE06's valence-band top lies 0.67 eV below r²SCAN's, and its conduction-band bottom 0.06 eV above r²SCAN's, whose gap is 3.41 eV with the supercell's settings. These values leave out spin–orbit coupling, which narrows the ground state's gap by 0.43 eV. Unless it is said below, a deep level stays put while those edges move, so its depth changes by that edge's shift.", "The level (+1/−1) takes more than one electron at once (negative U), and there the charge 0 lies 0.14 eV higher with its electron self-trapped (and its self-interaction taken out).", "At a charge of +1, it has 1 O at 0.98 Å. At a charge of −1, it has 2 Bi at 1.81 to 2.16 Å and 3 O at 2.04 to 2.14 Å.", "The following capture's numbers are only for information, and aren't settled, since one of its two states is never stable. At a charge of 0 the defect can capture a hole from the valence-band top, which frees 3.96 eV. The atoms then move, by 4.3 amu^½ Å in mass-weighted distance, and give 1.26 eV to phonons, so the emission peaks at 2.71 eV. Of that relaxation, 0.32 eV is the correction for the cell's size, mostly for the ions' polarisation beyond it. The motion and its forces are only those within the cell. By the forces that set off that motion, the phonons' mean energy is 106 meV, and so the Huang–Rhys factor is 12. That makes the band 0.86 eV wide at half its height in the cold, and 0.87 eV at 300 K. The two states' parabolas cross 1.5 eV up, which is the classical barrier to capture without light. Any error in HSE06's gap passes into these energies. This capture is at the level (+1/0), 3.96 eV above the valence-band top and 0.18 eV below the conduction-band bottom. That isn't among the levels above, since the state at a charge of 0 misses being stable by 0.14 eV where it comes nearest. In that state the electron traps itself. 48% of its orbital is on one Bi, with 8% on one O nearby. The Bi's 6 bonds to O, of 2.26 to 2.54 Å, change by between −0.06 and +0.33 Å.", "With the Fermi level at the valence-band top, the formation energy is 2.86 eV at a charge of 0. By these runs that charge is never stable.", "H₂ is taken as no richer than at 1000 K and 1 bar, and all else is at 0 K. Steam and hydrogen's other gaseous compounds are counted only as solids at 0 K, so in a crystal that hydrogen reduces easily the true formation energy is higher. With the Fermi level less than 1.10 eV above the valence-band top its energy is below zero, so it would form until it had pushed the Fermi level back.", "The remaining notes are on the crystal's structure and ground state.", "Another structure of this formula, one built by analogy with a form of BiGaO₃, in space group Pcca, lies 7 meV per atom below the crystal.", "Without spin–orbit coupling, a wide gap in r²SCAN of an oxide of Bi is typically within about 10% of the measured edge of absorption."]}, "run_times": {"this_property": ["Our DFT code, r²SCAN single point (10 atoms, 108 k-points): 6 s on 4 vCPUs (AMD EPYC).", "Our DFT code, HSE06 single point with band energies (10 atoms, 4×4×4 k-mesh, bands at 1 k-point): 13 s on 16 vCPUs (AMD EPYC).", "Our DFT code, r²SCAN single point with band energies (10 atoms, 196 k-points, bands at 4 k-points): 8 s on 4 vCPUs (AMD EPYC).", "Our DFT code, r²SCAN DFPT Γ-point phonons, permittivity and Born charges with their ground state (10 atoms, 108 k-points, further k-points of its own for the field's response): 13 s on 16 vCPUs (AMD EPYC).", "pydefect, finite-size charge corrections, 17 runs: 2 to 4 s each on 4 vCPUs, summing to 40 s.", "Its runs, timed or not, include those on the perfect crystal, and any on an element, but not those behind its hull of competing phases."]}}